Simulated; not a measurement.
{"formula": "YSi3", "space_group": "I4/mmm", "property": "vacancy", "of": {"defect": "Si vacancy", "site": ["Si", "16m", 0.187, 0.187, 0.3896], "charge": 0}, "method": {"name": "r²SCAN supercell, relaxed in a fixed cell", "program": "dft", "known_error": "In 25 pure metals the vacancy's energy was 0.3 eV from the measured one on average and up to 1.1 eV off; no alloy or metallic compound was checked, and of magnetic compounds only two oxides, whose O vacancies were 0.3 and 0.9 eV too high."}, "notes": ["It is in a supercell of 64 atoms that repeats every 10.2 Å.", "Its cell was run without spin, so no moment was looked for.", "An element's sites are numbered in the order in which the structure lists them.", "The remaining notes are on the crystal's structure and ground state.", "A real form can lie above another if it is made at high pressure or temperature. DFT can also misrank two forms, as r²SCAN puts rutile above anatase, and hcp Co above bcc."], "caution": "Some of these results are doubtful; see the notes after them.", "structure": {"cell": {"a": 7.213, "c": 10.865}, "sites": [["Y", "4d", 0, 0.5, 0.25], ["Y", "4e", 0, 0, 0.1707], ["Si", "8i", 0.3287, 0, 0], ["Si", "16m", 0.187, 0.187, 0.3896]], "relaxed_in": "r²SCAN", "starting_structure": "a calculated one from the Materials Project"}, "values": {"formation_energy_with_its_atom_put_in_its_element_eV": 0.14, "the_same_with_no_atom_moved_eV": 0.43, "element_as": "Si (space group Fd-3m)", "change_of_net_moment_muB": null}, "ground_state": {"method": "r²SCAN", "program": "dft", "energy_above_hull_meV_per_atom": 161, "magnetic_order": "none"}, "notes_on_the_results": {"notes": ["Of the sites that DFT relaxed, the cheapest is Si2.", "Relaxing moves the nearest atoms: 5 Si by 0.02 to 1.30 Å inwards. The distances that shorten by 0.4 Å or more, to under 3.6 Å, are 1 Si–Si from 3.61 to 2.42 Å, 1 Si–Si from 3.63 to 2.79 Å, 1 Si–Si from 3.81 to 2.84 Å and 1 Si–Si from 4.51 to 3.56 Å.", "A learned potential (PET-OMat) gave DFT its first guesses. It also pushed the atoms around this vacancy to look for other minima, and the lowest that it reached in that way led DFT to the form that counts. Such a search can miss a still lower one. Also relaxed: Si2 from its first guess, 0.06 eV higher (its largest move is Si's 0.10 Å); Si1, 0.64 eV higher (its largest move is Si's 0.12 Å). Part of that comparison is only on the relaxation's coarser k-points.", "The crystal lies above a mixture that has elemental Si, so Si's chemical potential in it may be above the element's, which would raise the energy by as much.", "The remaining notes are on the crystal's structure and ground state.", "Another structure of this formula, one built by analogy with a form of YGe₃, in space group Cmcm, lies 19 meV per atom below the crystal."]}, "run_times": {"this_property": ["The learned potential PET-OMat, relaxations of a supercell with a vacancy (63 atoms, 2 defect positions): 31 s on 16 vCPUs (AMD EPYC).", "r²SCAN relaxation in a fixed cell, 4 runs (3×3×3 k-mesh): from 29 s (63 atoms, 5 steps) to 2.1 min (63 atoms, 6 steps) on 16 vCPUs, summing to 4.0 min.", "r²SCAN single point, 4 runs: from 5 s (16 atoms, 8×8×8 k-mesh) to 2.9 min (63 atoms, 128 k-points) on 16 vCPUs, summing to 5.3 min.", "r²SCAN single point, 2 runs: 7 s (16 atoms, 108 k-points) and 36 s (63 atoms, 3×3×3 k-mesh) on 4 vCPUs.", "Together these used 2.7 vCPU-hours.", "Its runs, timed or not, include those on the perfect crystal, but not any shared ones behind its element's energy."]}}